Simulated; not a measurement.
{"formula": "NaLiPaBr6", "space_group": "P-31c", "property": "orbital make-up of the electronic states", "method": {"name": "r²SCAN+rVV10, with Löwdin's projections of the states", "program": "our DFT code", "known_error": "In our tests on 61 crystals, our DFT code and VASP agreed within 0.05 eV on a centre and 1 point on a share nine times in ten, but another choice of orbitals often changes a share by 10 to 60% of itself, and typically moves a centre by 0.1 eV, or by 0.3 for an early metal's d and 0.7 for a metal's p."}, "notes": ["Our DFT code projects the states on free atoms' orbitals, made orthogonal by Löwdin's method, and our own script averages over energy, so counts and shares are approximate.", "A shell's centre is the mean energy of the middle 80% of its filled states, over all its element's atoms, and its marks are the means around their 10% and 90% points. Its count includes its share of the bonds, so a formally empty shell has one too.", "Energies are from the valence-band top, and states are counted down to −12 eV, or −17 for Pa 6d and Br 4p. A shell may have gaps between its marks, so its centre is a mean and needn't be a level. Weight in a distant band can pull a mark far out, and the centre too.", "In reality the 5f states of Pa are much changed by spin–orbit coupling and by correlation, which are left out, so their figures are only a rough guide.", "The shares of the highest filled and the lowest empty state are means over any states that are degenerate with them. Those within 0.3 eV can differ, since a flatter band nearby can outweigh that state.", "The rest of the states lies in shells that aren't named, such as most elements' outer s, or in no orbital, as between the atoms. Most metals' empty p shells aren't projected on, so their neighbours' counts and shares take in part of that weight.", "The d shell of Pa is wide enough to take in part of the neighbours' states, so its weight in the filled states can be too high.", "These states are calculated without spin–orbit coupling, which would split Br 4p.", "The remaining notes are on the crystal's structure and ground state.", "Few compounds of Pa have been made, so a missing competing phase is likelier than usual.", "A partly filled 5f shell has several states in r²SCAN, and a calculation can end in one that is up to 0.1 eV per atom above the lowest, with another gap and another ranking of the magnetic orders.", "r²SCAN puts the filled 5f levels of protactinium too high and the empty ones too low, so the real gap may be much wider than r²SCAN's, as it was by 1.5 to 2 eV in our tests of three dioxides.", "With spin–orbit coupling a gap in r²SCAN+rVV10 is usually too narrow, so it needn't be nearer the real one than the gap without.", "r²SCAN+rVV10 can choose the wrong magnetic order, or give one to a crystal that really has none."], "caution": "The crystal's structure or ground state is in some doubt; see the notes after the results.", "structure": {"cell": {"a": 6.98, "c": 12.962}, "sites": [["Na", "2b", 0, 0, 0], ["Li", "2c", "1/3", "2/3", 0.25], ["Pa", "2d", "2/3", "1/3", 0.25], ["Br", "12i", 0.0074, 0.3531, 0.1276]], "relaxed_in": "r²SCAN+rVV10", "starting_structure": "a calculated one from the Alexandria database"}, "values": {"filled_shells": {"Pa 6d": {"electrons_per_atom": 2.2, "centre_eV": null, "lower_mark_eV": null, "upper_mark_eV": -3.2}, "Pa 5f": {"electrons_per_atom": 1.8, "centre_eV": -1.29, "lower_mark_eV": -3.4, "upper_mark_eV": 0.0}, "Br 4p": {"electrons_per_atom": 5.4, "centre_eV": -3.4, "lower_mark_eV": -4.6, "upper_mark_eV": -2.5}}, "shares_within_0.3_eV_of_the_valence_band_top_percent": {"Pa 5f": 99}, "shares_within_0.3_eV_of_the_conduction_band_bottom_percent": {"Pa 5f": 86, "Br 4p": 11, "the rest": 3}, "shares_of_the_highest_filled_state_percent": {"Pa 5f": 100}, "shares_of_the_lowest_empty_state_percent": {"Pa 5f": 85, "Br 4p": 11, "the rest": 4}, "other_spins_edge_below_the_valence_band_top_eV": 2.3, "other_spins_edge_above_the_conduction_band_bottom_eV": 0.37, "top_and_bottom_have_opposite_spins": false}, "ground_state": {"method": "r²SCAN+rVV10", "program": "our DFT code", "energy_above_hull_meV_per_atom": 3, "magnetic_order": "ferromagnetic", "kind_of_order_is_decided_in_this_method": false}, "notes_on_the_results": {"notes": ["Part of Pa 6d lies far down, among the s bands, which pull its lower mark down to −15.6 eV, and can pull its centre too, which comes out at −5.77 eV, so neither is given as a value.", "The remaining notes are on the crystal's structure and ground state.", "The ground state's moments on protactinium are the spins alone, without the orbital moments that spin–orbit coupling brings. The real moments on protactinium, and their order, may be quite different, or they may vanish.", "The magnetic order is undecided, since the lowest states are too close to rank with confidence."]}, "run_times": {"this_property": ["Our DFT code, r²SCAN+rVV10 single point with density of states (18 atoms, 48 k-points, 405-point k-mesh for the density of states, spin-polarised): 92 s on 16 vCPUs (Intel Xeon)."]}}